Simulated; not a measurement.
{"formula": "NiSi3P4", "space_group": "I-42m", "property": "second-order optical susceptibility", "method": {"name": "r²SCAN perturbation theory to third order, for the electrons at low frequency with the ions held", "program": "The DFT code, with our own scripts for the figures over directions", "known_error": "The error of these figures isn't known, since our tests against measurement counted no such run."}, "notes": ["The response has local fields but no excitons, and keeps r²SCAN's own gap, which is about 0.4 eV on its k-mesh, though a mesh can miss the band edges.", "A direction in square brackets is a lattice vector's."], "caution": "Some of these results are doubtful; see the notes after them.", "values": {"powder_d_pm_per_V": null, "largest_d_with_pump_and_harmonic_polarised_alike_pm_per_V": null}, "structure": {"cell": {"a": 5.17, "c": 10.368}, "sites": [["Ni", "2a", 0, 0, 0], ["Si", "2b", 0, 0, 0.5], ["Si", "4d", 0, 0.5, 0.25], ["P", "8i", 0.2412, 0.2412, 0.1186]], "relaxed_in": "r²SCAN", "starting_structure": "a measured one from the Crystallography Open Database"}, "ground_state": {"method": "r²SCAN", "program": "dft", "energy_above_hull_meV_per_atom": 0, "magnetic_order": "none"}, "notes_on_the_results": {"notes": ["This run failed a check, so its figures are only in these notes, as calculated, and aren't given as values. In r²SCAN the least direct gap is only 0.63 eV, under our limit of 0.7 eV, below which a response of third order depends strongly on the gap, and may not be converged.", "d = χ⁽²⁾/2 in pm/V, with x, y and z along a, b and c: d₁₄ = −99.4, and symmetry gives the rest.", "Kurtz and Perry's root mean square over orientations, as for a powder, is 84.0 pm/V. With the pump and its harmonic polarised alike, d reaches 115 pm/V, along [221].", "The electrons' refractive index at low frequency is 3.960 for light polarised across c and 4.081 along it. Miller's ratio, the powder's d over the cube of the mean susceptibility of 15.0, is 0.025 pm/V. The run bounds its own numerical error at 0.58 pm/V in an entry of d.", "The remaining notes are on the crystal's structure and ground state.", "In r²SCAN, a gap as narrow as this crystal's is often half the real one, or less."]}, "run_times": {"this_property": ["r²SCAN DFPT Raman tensors and χ⁽²⁾ with their ground state (8 atoms, 5×5×5 k-mesh, 14×14×14 k-mesh for the density and further k-points of its own for the field's response): 2.2 min on 16 vCPUs (AMD EPYC)."]}}